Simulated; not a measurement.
{"material": "amorphous Ge₄₈In₁₃Se₂₇Te₁₂", "nominal_atomic_percent": {"Ge": 48.0, "In": 13.0, "Se": 27.0, "Te": 12.0}, "how_its_cells_were_made": "A learned potential (a NEP) cooled 6 melts of about 100 atoms (starting temperature 1200 K) at 0.7 K/ps, under 0.3 GPa, and another, PET-MAD, annealed them. VASP, in r²SCAN+rVV10 without spin, then relaxed each glass's atoms and volume at 0 K. The melts were cooled under a load, which was chosen to bring six trial glasses near their measured densities. So fast a quench leaves more disorder than a real glass has, and the composition may really crystallise or unmix.", "cell": "Number 1 of 6. One cell's values scatter about the glass's.", "atoms_in_the_cell": {"Ge": 46, "In": 12, "Se": 26, "Te": 12}, "structure": {"method": "A learned potential's quench, last relaxed in r²SCAN+rVV10 by our DFT code.", "cubic_cell_side_angstrom": 13.74, "positions_angstrom": {"Ge": [[8.08, 13.57, 2.86], [13.48, 11.9, 8.0], [5.6, 5.25, 9.62], [10.55, 9.78, 12.94], [7.56, 4.99, 0.89], [5.74, 3.1, 3.57], [9.57, 4.91, 8.58], [9.61, 12.9, 1.04], [6.34, 5.24, 4.68], [0.73, 13.67, 4.34], [3.42, 3.12, 6.77], [11.81, 1.73, 8.62], [2.65, 5.5, 6.17], [4.81, 6.73, 5.96], [12.02, 12.84, 1.5], [1.59, 1.36, 10.3], [8.47, 7.17, 8.3], [4.26, 13.04, 3.92], [8.01, 2.15, 3.63], [1.59, 1.74, 0.8], [13.08, 0.77, 13.63], [5.23, 4.03, 1.34], [1.02, 9.72, 8.58], [12.14, 3.08, 10.68], [1.4, 13.27, 6.72], [1.24, 5.56, 3.89], [1.71, 1.68, 7.86], [9.64, 2.9, 5.33], [0.18, 13.43, 11.49], [12.13, 0.35, 3.65], [12.84, 8.87, 2.42], [4.72, 11.22, 5.53], [4.61, 8.89, 4.53], [12.63, 6.96, 0.86], [7.73, 6.41, 2.99], [9.85, 1.24, 7.19], [4.35, 1.62, 4.92], [1.04, 10.12, 13.51], [1.08, 8.16, 3.7], [2.15, 12.22, 2.93], [6.88, 12.11, 6.22], [10.69, 13.25, 5.55], [2.81, 9.73, 2.9], [5.96, 7.19, 8.1], [12.35, 13.33, 9.67], [12.51, 10.56, 0.66]], "In": [[9.01, 0.19, 12.46], [12.11, 8.87, 6.14], [6.43, 10.29, 0.68], [6.54, 9.71, 10.74], [6.11, 1.34, 10.27], [11.52, 3.15, 3.35], [9.79, 6.67, 4.65], [8.21, 0.03, 8.95], [8.36, 6.34, 12.33], [13.21, 6.06, 8.41], [3.89, 2.58, 13.17], [3.65, 7.27, 13.56]], "Se": [[10.37, 7.44, 0.17], [6.26, 7.95, 12.89], [7.84, 4.44, 10.37], [10.19, 12.55, 10.46], [8.78, 11.94, 4.57], [2.24, 13.11, 0.7], [2.05, 5.99, 8.44], [9.12, 10.54, 1.08], [5.38, 3.24, 8.29], [7.77, 11.32, 8.2], [0.72, 3.43, 11.2], [0.92, 9.58, 5.65], [3.4, 12.03, 7.38], [8.19, 4.62, 6.25], [4.72, 8.91, 9.11], [13.41, 2.76, 7.19], [11.58, 5.41, 10.46], [3.72, 9.93, 0.66], [12.51, 8.61, 8.83], [3.69, 0.61, 11.13], [10.92, 9.13, 3.75], [9.22, 8.48, 6.5], [11.35, 11.4, 6.94], [9.16, 3.24, 1.74], [5.86, 12.98, 2.1], [11.14, 2.13, 12.67]], "Te": [[9.1, 8.55, 10.41], [3.82, 5.13, 11.57], [6.99, 8.94, 3.4], [6.43, 12.12, 12.07], [6.62, 0.94, 6.3], [13.1, 4.45, 1.32], [0.72, 7.52, 12.7], [12.45, 5.89, 5.61], [1.52, 11.17, 11.1], [3.8, 6.08, 2.4], [6.9, 2.05, 12.91], [1.66, 2.28, 3.51]]}}, "density": {"method": "The volume that VASP's r²SCAN+rVV10 gave after the learned potential's quench.", "known_error": "It was about 4% under the measured density in 32 chalcogenide glasses and films.", "g_per_cm3": 5.32}, "thermal_conductivity": {"method": "Calculated by the harmonic theory of Allen and Feldman, in r²SCAN+rVV10 without spin, by our plane-wave PAW DFT code. That relaxed the cell's atoms again at its volume, to 0.003 eV/Å, and found its force constants by perturbation theory, at 300 eV and Γ. They were interpolated to 4×4×4 wavevectors. The long-ranged forces of the Born charges are left out in this cell, where the filled and empty levels at that k-point, which may be a defect's, lie within 0.5 eV, and the levels there are smeared by 0.05 eV. A mode's diffusivity sums its couplings to the others by the heat flux, and we gave that sum's delta function a Gaussian's standard deviation of 0.42 meV, which is four spacings of the lower half of the modes. The modes have Bose–Einstein statistics, and the structure is frozen at every temperature. Anharmonicity, the long free paths of sound waves, any electrons' heat and a film's interfaces are left out.", "known_error": "It usually reads low, and it failed its check on changes. For about 35 chalcogenide glasses and films at room temperature, it gave a median of about 0.75 of the measured value, and 0.6 to 1.15 for eight in ten. Most bulk selenides read about 0.7, as did Ge₂Sb₂Te₅, the best-measured film, while one laboratory's films and two Te-rich glasses mostly read high. It followed the changes among bulk Ge–Ga–Se glasses, but among like tellurides it did worse than assuming none. Other temperatures are unchecked, and many such glasses soften or crystallise below 600 K.", "at_300_k_w_per_m_k": 0.216, "along_x_y_and_z_at_300_k_w_per_m_k": [0.247, 0.203, 0.198], "by_temperature_w_per_m_k": {"100 K": 0.191, "150 K": 0.205, "200 K": 0.211, "250 K": 0.214, "300 K": 0.216, "400 K": 0.218, "500 K": 0.219, "600 K": 0.219}}, "run_times": ["r²SCAN+rVV10 relaxation, perturbation theory and Allen–Feldman sums in our DFT code (96 atoms): 733 s on 16 vCPUs (AMD EPYC)."]}